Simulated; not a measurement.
{"formula": "Ta2Si", "space_group": "Pnma", "property": "surface energy and work function", "of": {"face": "(2 1 0)", "termination": "Si, with Ta at 0.20 Å beneath it as cut"}, "method": {"name": "r²SCAN on a slab", "program": "dft", "known_error": "In our r²SCAN tests, work functions were 0.2 eV too low on average and up to 0.7 (37 faces of 16 crystals), and five elements' mean surface energies within 21% of measurement; compounds' are untested."}, "notes": ["The surface stress is rough: in our test on one face of a metal, it went from 0.8 to 1.9 N/m with the mesh and the thickness.", "The cut breaks 29.8 Ta–Ta (2.77 to 3.49 Å) and 19.9 Ta–Si (2.54 to 2.73 Å) bonds per nm², for the two new faces together.", "The slab is bare and stoichiometric. A learned potential (PET-OMat) chose its cut and starting positions, from which r²SCAN relaxed it. A reconstruction may have been missed, and no other thickness was tried.", "The values leave out spin–orbit coupling."], "caution": "The crystal's structure or ground state is in some doubt; see the notes after the results.", "values": {"surface_energy_J_per_m2": 2.43, "work_function_eV": 4.5, "tensile_surface_stress_averaged_over_directions_N_per_m": 2.9, "outer_atoms_move_out_from_slab_middle_A": {"Si": 0.06}}, "structure": {"cell": {"a": 6.729, "b": 3.488, "c": 8.297}, "sites": [["Ta", "4c", 0.039, 0.25, 0.1689], ["Ta", "4c", 0.1404, 0.25, 0.5628], ["Si", "4c", 0.2528, 0.25, 0.8582]], "relaxed_in": "r²SCAN", "starting_structure": "a calculated one from the Open Quantum Materials Database", "slab": {"atoms": 60, "thickness_A": 12.1, "surface_cell": {"a": 8.3, "b": 9.69, "gamma": 90.0}}}, "ground_state": {"method": "r²SCAN", "program": "dft", "energy_above_hull_meV_per_atom": 29, "magnetic_order": "none"}, "notes_on_the_results": {"notes": ["The remaining notes are on the crystal's structure and ground state.", "The crystal lies 29 meV per atom above another structure of this formula, one from the Materials Project in space group I4/mcm."]}, "run_times": {"this_property": ["The learned potential PET-OMat, first guess at the structure, which DFT may not use (12 atoms): 8 s on 4 vCPUs (AMD EPYC).", "The learned potential PET-OMat, screening and relaxations of candidate slabs, 3 runs (at most 112 atoms): from 30 s (1 face) to 2.2 min (14 faces) on 16 vCPUs, summing to 3.5 min.", "r²SCAN relaxation in a fixed cell, 4 runs (cell with vacuum): from 29 s (24 atoms, 55 k-points, 5 steps) to 1.8 min (60 atoms, 20 k-points, 6 steps) on 16 vCPUs (AMD EPYC), summing to 3.4 min.", "r²SCAN single point, 7 runs: from 12 s (12 atoms, 1,120 k-points) to 60 s (60 atoms, 42 k-points, cell with vacuum) on 16 vCPUs (AMD EPYC), summing to 3.1 min.", "Together these used 2.7 vCPU-hours.", "These runs were for 4 cuts of its faces together."]}}